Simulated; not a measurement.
{"formula": "Ba3Al2SnSi", "space_group": "Imm2", "property": "optical response and colour of a metal", "method": {"name": "r²SCAN", "program": "dft", "known_error": "In our tests on 21 metals, its reflectance near 633 nm missed the measured one by 4 percentage points in the median, but by 19 to 28 in copper, TiN and AuAl₂, and in an earlier test by 38 in VN."}, "notes": ["The spectrum is that of independent particles, without local fields or spin–orbit coupling. The free electrons' damping isn't calculated, but taken as 0.1 eV. The transitions between bands are smeared by 0.1 eV, and their lifetimes, which would smooth peaks and dips, are left out.", "A reflectance is a flat surface's at normal incidence, and the colour is that of its mirror reflection in daylight. They and ε are means over polarisations. The film is free-standing and has that mean ε, and the sunlight is AM1.5G. The sphere is far smaller than the wavelength, and a value for a range is a mean over photon energy.", "The lowest plasmon is taken as the first energy at which ε₁ rises through zero with an ε₂ under 2, or under 5 if that zero is sharp. The strongest peak of energy loss can lie far higher. Over 8 eV ε₁ often grazes zero, so the plasmon can be many eV wide, and another zero could have counted. Its energy hasn't been tested against measurement."], "values": {"unscreened_plasma_energy_of_free_electrons_eV": 1.99, "least_unscreened_plasma_energy_over_polarisations_eV": 0.6, "polarisation_of_plasmon_and_onset": "along a", "lowest_plasmon_eV": 10.4, "interband_onset_eV": null, "reflectance_percent": {"450 nm": 45, "550 nm": 41, "633 nm": 40, "650 nm": 41}, "permittivity_at_633_nm": {"ε1": 7.7, "ε2": 13}, "interband_ε2": {"0.5 eV": 5.5, "0.75 eV": 8.2, "1 eV": 11, "1.25 eV": 11, "1.5 eV": 12, "2 eV": 12, "3 eV": 13, "5 eV": 5.5}, "colour_CIELAB": {"L*": 70, "a*": 0, "b*": -3, "C*": 3}, "sunlight_absorbed_by_an_opaque_piece_percent": 59, "daylight_through_a_10_nm_film_percent": 32, "width_of_hyperbolic_range_eV": 0.23, "absorption_of_a_small_sphere_in_water_um2_per_um3": {"400 to 700 nm": 13, "700 to 1350 nm": 4.5}, "mean_interband_ε2_from_800_to_2500_nm": 9.6}, "structure": {"cell": {"a": 4.46, "b": 5.221, "c": 20.36}, "sites": [["Ba", "2a", 0, 0, 0], ["Ba", "2a", 0, 0, 0.367], ["Ba", "2b", 0, 0.5, 0.6773], ["Al", "2b", 0, 0.5, 0.1134], ["Al", "2b", 0, 0.5, 0.2396], ["Sn", "2a", 0, 0, 0.8161], ["Si", "2a", 0, 0, 0.5476]], "relaxed_in": "r²SCAN", "starting_structure": "a calculated one from the Open Quantum Materials Database"}, "ground_state": {"method": "r²SCAN", "program": "dft", "energy_above_hull_meV_per_atom": 23, "magnetic_order": "none"}, "notes_on_the_results": {"notes": ["The free electrons' plasma energy is 1.99 eV (2.8 along a, 2.0 along b and 0.6 along c). The plasmon is given for light polarised along a, where the crystal conducts best. That polarisation's ε₁ first rises through zero at 0.61 eV, but with an ε₂ of 5.4 that is too damped to count as a plasmon. The lowest zero that is sharp, or has little loss, is the plasmon at 10.40 eV.", "Up to 8 eV, the mean ε₂ of the transitions between bands has a local peak of 14 at 2.7 eV. For light polarised along a, the ε₂ of the transitions between bands is already over 1 at 0.3 eV, the lowest energy that is looked at, so no onset is given. A clear window, in which it stays under 1 just above the plasmon, is looked for only where the plasmon lies under 5 eV.", "At 633 nm, by axis, ε is 7.4 + 17i along a, 7.0 + 8.0i along b and 8.7 + 13i along c. Depending on the polarisation, it reflects 46% along a, 32% along b and 40% along c, a contrast of 14 points.", "The absorption of a small sphere of it in water has no strong, clear peak between 0.5 and 5 eV, but rises to 100 μm² per μm³ by 5 eV. The sphere's plasmon needs ε₁ near −3.5 and a small ε₂.", "From 0.3 eV, the lowest energy that is looked at, to 0.53 eV the crystal is hyperbolic: ε₁ is negative for one polarisation and positive for another, and in both larger in size than ε₂. The loss matters least at 0.32 eV, where ε is −50 + 23i along a, −22 + 20i along b and 25 + 5.8i along c. Its upper end is set by the negative ε₁, and just beyond it ε is −6.4 + 6.5i along a."]}, "run_times": {"this_property": ["r²SCAN single point with independent-particle optics (7 atoms, 336 k-points, 84-point k-mesh for the optics, 107 bands, k·p interpolation between the k-points): 79 s on 4 vCPUs (AMD EPYC)."]}}